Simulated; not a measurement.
{"formula": "Ba3In2Al2", "space_group": "C2/m", "property": "plasma frequency and Fermi velocity", "method": {"name": "r²SCAN", "program": "The DFT code and BoltzTraP2 26.3.1", "known_error": "In our tests on 28 metals, its plasma frequencies missed the measured ones by 13% in the median and were mostly too high, most of all in the magnets Fe and FeSn, at 1.7 and 2.6 times the measured."}, "notes": ["BoltzTraP2 interpolated the bands from 614 irreducible k-points. The sums over the Fermi surface are at 300 K, without spin–orbit coupling. The plasma frequency is Drude's, unscreened. All electrons are taken to have one mean free path λ, which isn't calculated. Correlations that make electrons heavier are left out."], "structure": {"cell": {"a": 13.241, "b": 4.582, "c": 9.444, "beta": 116.29}, "sites": [["Ba", "2a", 0, 0, 0], ["Ba", "4i", 0.1945, 0, 0.6432], ["In", "4i", 0.4882, 0, 0.6674], ["Al", "4i", 0.2989, 0, 0.0635]], "relaxed_in": "r²SCAN", "starting_structure": "a calculated one from the Alexandria database"}, "values": {"plasma_frequency_eV": 2.33, "rms_fermi_velocity_1e5_m_per_s": 3.8, "resistivity_times_mean_free_path_1e-16_ohm_m2": 36.6, "lowest_plasma_frequency_eV": 1.06, "highest_plasma_frequency_eV": 3.49, "resistivity_times_mean_free_path_along_best_axis_1e-16_ohm_m2": 17.2, "resistivity_times_mean_free_path_along_worst_axis_1e-16_ohm_m2": 149}, "ground_state": {"method": "r²SCAN", "program": "dft", "energy_above_hull_meV_per_atom": 43, "magnetic_order": "none"}, "notes_on_the_results": {"notes": ["The plasma frequency is 3.49 eV along b, 1.72 at 4° from the normal to the ab plane and 1.06 at 4° from a, with a root mean square of 2.33. On their own k-mesh, these sums have 0.53 states per eV and atom at the Fermi level.", "The resistivity times λ is 17.2 × 10⁻¹⁶ Ω m² along b, 59.0 at 2° from the normal to the ab plane and 149 at 2° from a, with a harmonic mean of 36.6."]}, "run_times": {"this_property": ["r²SCAN single point with band energies, 5 runs (7 atoms, 200 k-points): from 10 s (bands at 239 k-points) to 18 s (bands at 320 k-points) on 16 vCPUs (AMD EPYC), summing to 65 s.", "BoltzTraP2, band interpolation and Boltzmann transport, 3 runs (7 atoms, 5 bands): from 3 s (85 irreducible k-points) to 4 s (614 irreducible k-points) on 4 vCPUs (Intel Xeon), summing to 10 s.", "Together these used 18 vCPU-minutes."]}}